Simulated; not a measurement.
{"formula": "Zr3O", "space_group": "R-3c", "property": "vacancy", "of": {"defect": "Zr vacancy", "charge": 0}, "method": {"name": "r²SCAN supercell, relaxed in a fixed cell", "program": "dft", "known_error": "In 25 pure metals the vacancy's energy was 0.3 eV from the measured one on average and up to 1.1 eV off; no alloy or metallic compound was checked, and of magnetic compounds only two oxides, whose O vacancies were 0.3 and 0.9 eV too high."}, "notes": ["It is in a supercell of 48 atoms that repeats every 10.1 Å.", "In the compound the chemical potential of Zr is at most its element's, and wherever it is lower, the vacancy costs less by as much."], "structure": {"cell": {"a": 5.656, "c": 15.581}, "sites": [["Zr", "18e", 0.3419, 0, 0.25], ["O", "6b", 0, 0, 0]], "relaxed_in": "r²SCAN", "starting_structure": "a measured one from the Crystallography Open Database"}, "values": {"formation_energy_with_its_atom_put_in_its_element_eV": 3.04, "the_same_with_no_atom_moved_eV": 3.33, "element_as": "ω-Zr (space group P6/mmm, lower in r²SCAN than its usual form)", "change_of_net_moment_muB": 0.0}, "ground_state": {"method": "r²SCAN", "program": "dft", "energy_above_hull_meV_per_atom": 0, "magnetic_order": "none"}, "notes_on_the_results": {"notes": ["Relaxing moves the nearest atoms: 2 O by 0.09 Å outwards on average.", "A learned potential (PET-OMat) gave DFT its first guess, and found no other low minimum by pushing the atoms around this vacancy."]}, "run_times": {"this_property": ["The learned potential PET-OMat, relaxations of a supercell with a vacancy (47 atoms, 1 defect position): 18 s on 16 vCPUs (AMD EPYC).", "r²SCAN relaxation in a fixed cell, 2 runs (3×3×3 k-mesh): 3.3 min (48 atoms, 3 steps) and 3.5 min (47 atoms, 6 steps) on 16 vCPUs.", "r²SCAN single point, 5 runs: from 46 s (8 atoms, 1,080 k-points) to 9.4 min (47 atoms, 180 k-points) on 16 vCPUs, summing to 22 min.", "r²SCAN single point (8 atoms, 162 k-points): 7 s on 4 vCPUs (AMD EPYC).", "Together these used 7.8 vCPU-hours.", "Its runs, timed or not, include those on the perfect crystal, but not any shared ones behind its element's energy."]}}